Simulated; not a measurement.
{"formula": "Ti4CuGa3", "space_group": "P4/mmm", "property": "relaxed structure and formation energy", "method": {"name": "r²SCAN", "program": "dft", "known_error": "On alloys and other crystals with few anions or none in our tests, it missed measured formation enthalpies by 0.05 eV per atom and volumes by 1.5% on average. Its competing phases and elements may have used any of our builds. Put on one zero, their energies agreed within 0.13 meV per atom in nine of ten, but about one magnetic run in fifty ended in another state."}, "notes": ["A learned potential took the relaxation's first steps, and DFT finished it. No distortion of lower symmetry was looked for, except any that an order of spins or orbitals brings, so the crystal may be unstable against one.", "The hull is built from a list of measured and predicted phases of these elements, in the same method. Most of those were relaxed by a learned potential and then loosely by DFT, which in a few left the potential's cell as it was.", "In our tests the cohesive energies of 22 transition metals missed by 0.4 eV per atom on average, and a compound carries its elements' errors in proportion.", "The states at the Fermi level are averaged over about 0.1 eV.", "A label such as Ti1 counts that element's sites, in the structure's order.", "The formation energy is relative to ω-Ti (lower in r²SCAN than its usual form), fcc Cu and α-Ga.", "Our list of phases has no other structure of this formula, so none was compared.", "r²SCAN can give a metal moments that are too large, or that the real one lacks, and can choose the wrong order."], "caution": "Some of these results are doubtful; see the notes after them.", "values": {"formation_energy_eV_per_atom": -0.423, "energy_above_hull_meV_per_atom": 39, "cohesive_energy_eV_per_atom": 4.32, "band_gap_eV": 0.0, "states_at_fermi_level_per_eV_per_atom": 0.46, "unenhanced_sommerfeld_coefficient_mJ_per_K2_per_mol_of_atoms": 1.08, "density_g_per_cm3": 6.36, "volume_Å3_per_atom": 15.15, "magnetic_order": "antiferromagnetic", "kind_of_order_is_decided_in_this_method": true, "net_moment_μB_per_formula_unit": 0.0, "dimensions_of_bonding": 3, "is_polar": false, "nearest_neighbours_Å": {"Ti–Cu": 2.69, "Ga–Ga": 2.79, "Ti–Ga": 2.79}, "neighbours": {"Ti1": "4 Cu at 2.69 Å, 4 Ti at 2.79 Å and 4 Ga at 2.80 Å [cuboctahedron]", "Ti2": "8 Ga (4 at 2.79 and 4 at 2.80 Å) and 4 Ti at 2.79 Å [cuboctahedron]", "Cu": "8 Ti at 2.69 Å and 4 Cu at 2.79 Å [cuboctahedron]", "Ga1": "4 Ga at 2.79 Å and 8 Ti at 2.80 Å [cuboctahedron]", "Ga2": "8 Ti (4 at 2.79 and 4 at 2.80 Å) and 4 Ga at 2.79 Å [cuboctahedron]"}, "shortest_distances_of_other_pairs_Å": {"Cu–Ga": 3.81}, "lowest_mixture_of_other_formulas": [{"formula": "Ti5Ga3", "space_group": "I4/mcm", "share_of_atoms": 0.5, "formation_energy_eV_per_atom": -0.507, "structure_is_from": "the Materials Project"}, {"formula": "TiCuGa", "space_group": "P6_3/mmc", "share_of_atoms": 0.375, "formation_energy_eV_per_atom": -0.379, "structure_is_by_analogy": true}, {"formula": "TiGa", "space_group": "P4/mmm", "share_of_atoms": 0.125, "formation_energy_eV_per_atom": -0.527, "structure_is_from": "the Materials Project"}], "energy_above_that_mixture_meV_per_atom": 39}, "structure": {"cell": {"a": 2.792, "c": 15.546}, "sites": [["Ti", "2g", 0, 0, 0.1179], ["Ti", "2g", 0, 0, 0.3719], ["Cu", "1c", 0.5, 0.5, 0], ["Ga", "1d", 0.5, 0.5, 0.5], ["Ga", "2h", 0.5, 0.5, 0.2454]], "relaxed_in": "r²SCAN", "before_relaxation": {"source": "a calculated one from the Alexandria database", "space_group": "P4/mmm", "cell": {"a": 2.811, "c": 15.583}, "sites": [["Ti", "2g", 0, 0, 0.1188], ["Ti", "2g", 0, 0, 0.3713], ["Cu", "1c", 0.5, 0.5, 0], ["Ga", "1d", 0.5, 0.5, 0.5], ["Ga", "2h", 0.5, 0.5, 0.2444]]}}, "notes_on_the_results": {"notes": ["The relaxed crystal is itself among the listed phases, one from Alexandria.", "In its magnetic order, a distortion strains the crystal by up to 0.4% and shifts atoms by up to 0.02 Å, which is averaged out in the structure that is given."]}, "run_times": {"relaxation_and_ground_state": ["The learned potential PET-MAD, first guess at the structure, which DFT may not use (8 atoms): 17 s on 4 vCPUs (Intel Xeon).", "r²SCAN single point, 10 runs: from 9 s (8 atoms, 64 k-points, spin-polarised) to 38 s (8 atoms, 784 k-points, spin-polarised) on 4 vCPUs (AMD EPYC), summing to 3.5 min.", "r²SCAN single point, 10 runs (spin-polarised): from 14 s (16 atoms, 200 k-points, light settings) to 2.2 min (32 atoms, 256 k-points) on 16 vCPUs (AMD EPYC), summing to 6.3 min.", "r²SCAN relaxation, 6 runs (spin-polarised): from 14 s (8 atoms, 507 k-points, 5 steps) to 4.3 min (32 atoms, 256 k-points, 6 steps) on 16 vCPUs (AMD EPYC), summing to 7.3 min.", "r²SCAN single point, 2 runs (16 atoms, 196 k-points, spin-polarised, light settings): 2.2 to 2.3 min each on 4 vCPUs (AMD EPYC).", "r²SCAN single point, 2 runs (16 atoms, 200 k-points, spin-polarised, light settings): 43 s each on 16 vCPUs (AMD EPYC).", "r²SCAN single point with band energies (32 atoms, 256 k-points, bands at 117 k-points, spin-polarised): 2.7 min on 16 vCPUs (AMD EPYC).", "Together these used 5.3 vCPU-hours."]}}